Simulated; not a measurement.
{"material": "amorphous Hf₅₃Zr₃₂Ti₁₅ oxide", "family": "amorphous high-κ oxides", "design": {"base": "Hf", "second": "Ti", "second_percent": 15, "third": "Zr", "third_percent": 32, "fourth": null, "fourth_percent": 0, "nitrogen": 0}, "nominal_atomic_percent": {"Hf": 17.67, "O": 66.67, "Ti": 5.0, "Zr": 10.67}, "method": "One cell of this glass, which learned potentials quenched from the melt and DFT then relaxed. One cell's values scatter about the glass's. Springs kept the hot anions from pairing. So fast a quench leaves more disorder than a real glass has, and the composition may really crystallise or unmix. VASP then calculated the cells in r²SCAN+rVV10 at one k-point, without spin. A cell counts as relaxed if no force is over 0.15 eV/Å. A learned potential proposes how the ions follow a strain or a field, and directions in which it slides are pinned. That can leave one cell's modulus a fifth too high. The moduli are Voigt's averages, an upper bound. Neighbours are counted within 1.32 times the cation's usual distance to its three nearest anions, and their means are over the cations. The mean bond length averages each kind of bond's median. The formation energy is from the elements' crystals and molecules, whose runs had their own cutoff and k-meshes, with no correction. The electrons' responses are plain r²SCAN's. The spectrum is of independent electrons on a finer mesh, with the empty bands raised by HSE06's shift. Tauc's line is fitted where α is 30,000 to 200,000 per cm, and no gap is given where it ends well below the cells' lowest transitions. The index is at 633 nm, from ε∞ in a finite field, with that spectrum's dispersion.", "check_against_measurements": {"summary": "Against measurements on dense films and bulk glasses of oxides and oxynitrides, this method's mean error, and its root-mean-square error in a change, were: density 1% low and 5% (45 cases); Young's modulus 18% low and 21% (29 cases); index 1% high and 3% (34 cases); dielectric constant κ 3% low and 37% (76 cases); Tauc gap 13% low and 23% (31 cases, and 1 with no value). Over amorphous materials of all sorts, they were 1% high and 2% for 50 bond lengths, and 1% high and 13% for 53 coordination numbers. No formation energy or thermal conductivity was compared.", "properties": {"density": {"bar": "met", "least_change_taken_as_resolved": "12%"}, "Young's modulus": {"bar": "missed, with an error in a change of 21% (23% among films), against a bar of 11% and 64% for predicting no change", "least_change_taken_as_resolved": "26%"}, "refractive index": {"bar": "missed, with an error in a change of 4.1% among films, against a bar of 3.5% and 19% for predicting no change", "least_change_taken_as_resolved": "7%"}, "dielectric constant κ": {"bar": "missed, with an error in a change of 37% (45% among films), against a bar of 15% and 90% for predicting no change", "least_change_taken_as_resolved": "57%"}, "Tauc gap": {"bar": "missed, with an error in a change of 23%, against a bar of 9% and 39% for predicting no change", "least_change_taken_as_resolved": "26%"}, "mean bond length": {"bar": "missed, with an error in a change of 2.7% among films, against a bar of 2% and 22% for predicting no change", "least_change_taken_as_resolved": "4%"}, "mean coordination number": {"bar": "missed, with an error in a change of 13% (15% among films), against a bar of 10% and 69% for predicting no change", "least_change_taken_as_resolved": "17%"}}}, "known_limit": "In the comparison with measurements, five of nine films with much La or Zr had a calculated κ of 1.6 to 1.8 times the measured one, though two of LaLuO₃ had a third too little. So a rise in κ that comes from adding either may not be real.", "atoms_in_the_cell": {"Hf": 18, "O": 68, "Ti": 5, "Zr": 11}, "density_g_per_cm3": 7.341, "youngs_modulus_gpa": 151.679, "mean_coordination": 6.353, "mean_bond_length_angstrom": 2.095, "formation_energy_ev_per_atom": -3.638, "static_dielectric_constant": 19.246, "refractive_index": 2.159, "tauc_gap_ev": 4.199, "bulk_modulus_gpa": 137.171, "shear_modulus_gpa": 57.642, "electronic_dielectric_constant": 4.499, "hse06_gap_between_levels_at_gamma_ev": 4.25, "failures": [], "structure_from_the_learned_potential": {"cubic_cell_side_angstrom": 10.843, "positions_angstrom": {"Hf": [[1.897, 3.091, 5.729], [2.948, 5.934, 4.188], [3.33, 1.208, 7.942], [5.106, 2.699, 5.634], [5.458, 7.194, 10.388], [10.623, 4.816, 3.692], [0.809, 10.832, 0.777], [7.913, 4.608, 6.032], [0.397, 9.606, 6.857], [8.514, 10.19, 9.313], [5.966, 8.925, 4.507], [10.394, 7.881, 1.177], [8.482, 7.008, 8.499], [0.123, 5.32, 9.946], [2.111, 9.524, 3.505], [0.994, 6.512, 6.888], [3.181, 4.36, 9.383], [6.288, 3.76, 8.58]], "O": [[9.233, 6.632, 10.515], [3.107, 1.427, 9.925], [9.973, 9.595, 0.15], [5.901, 4.471, 6.42], [2.066, 7.625, 3.895], [5.241, 0.711, 0.561], [4.348, 8.789, 10.822], [9.741, 0.181, 6.901], [3.337, 1.611, 5.858], [1.084, 2.865, 3.804], [9.315, 3.344, 3.206], [9.957, 6.466, 2.69], [5.553, 8.475, 6.452], [4.877, 6.791, 4.571], [4.681, 5.085, 8.297], [1.835, 4.264, 0.064], [3.747, 6.2, 10.484], [6.933, 5.699, 9.537], [5.533, 2.062, 3.807], [7.447, 10.25, 0.096], [7.049, 1.571, 1.963], [0.78, 2.226, 1.42], [1.82, 5.736, 8.68], [2.97, 0.032, 1.656], [6.551, 6.592, 1.19], [0.975, 7.035, 10.767], [1.409, 9.98, 5.277], [1.159, 5.105, 5.315], [8.88, 1.311, 9.122], [10.21, 5.976, 8.098], [4.352, 10.411, 8.636], [9.761, 4.35, 0.604], [5.24, 2.21, 7.676], [6.931, 8.346, 9.206], [6.385, 9.919, 2.723], [7.011, 4.419, 4.138], [3.631, 4.027, 5.049], [7.43, 2.424, 5.509], [2.442, 3.146, 7.834], [6.019, 0.001, 5.336], [4.112, 9.761, 3.789], [4.523, 7.673, 8.494], [9.624, 1.016, 1.418], [0.023, 2.775, 6.314], [9.383, 5.634, 5.061], [1.533, 5.159, 2.727], [0.289, 1.056, 10.007], [9.485, 8.717, 8.285], [1.443, 0.441, 7.658], [8.753, 0.941, 3.86], [6.634, 4.062, 1.795], [7.465, 6.467, 6.854], [8.047, 9.269, 5.125], [7.163, 7.289, 3.813], [3.009, 6.465, 6.32], [1.08, 8.939, 1.793], [7.485, 3.195, 10.413], [7.137, 10.48, 7.774], [4.93, 3.468, 10.211], [0.648, 0.197, 3.047], [4.15, 2.608, 1.792], [10.614, 3.444, 9.196], [8.107, 3.779, 7.787], [9.226, 8.879, 2.654], [1.545, 8.246, 7.906], [2.028, 9.761, 10.277], [10.616, 7.854, 5.867], [4.07, 5.259, 2.604]], "Ti": [[3.733, 10.698, 10.662], [5.704, 9.306, 8.061], [10.531, 1.67, 3.065], [7.488, 2.614, 3.504], [5.73, 2.633, 0.796]], "Zr": [[5.945, 5.74, 3.008], [2.31, 3.529, 1.861], [8.164, 10.464, 1.88], [9.07, 7.662, 4.334], [4.89, 0.495, 2.627], [7.894, 0.352, 5.82], [9.668, 2.402, 10.719], [7.845, 5.074, 0.414], [4.937, 6.451, 6.764], [10.693, 1.737, 7.996], [2.552, 7.847, 9.72]]}}, "structure_relaxed_by_dft": {"cubic_cell_side_angstrom": 10.783, "positions_angstrom": {"Hf": [[1.941, 3.141, 5.714], [2.847, 6.037, 4.126], [3.293, 1.236, 8.008], [5.096, 2.754, 5.659], [5.444, 7.123, 10.363], [10.566, 4.807, 3.693], [1.052, 0.261, 0.401], [7.965, 4.622, 6.086], [0.632, 9.583, 6.706], [8.558, 10.18, 9.165], [5.939, 8.796, 4.391], [10.244, 7.899, 1.243], [8.427, 6.965, 8.539], [0.052, 5.13, 9.995], [2.12, 9.593, 3.368], [0.872, 6.467, 6.882], [3.112, 4.366, 9.383], [6.175, 3.799, 8.533]], "O": [[9.17, 6.423, 10.517], [2.731, 1.193, 9.995], [9.009, 9.124, 0.291], [5.935, 4.502, 6.416], [2.009, 7.659, 3.443], [5.291, 0.67, 0.484], [4.35, 8.685, 0.112], [9.814, 0.097, 6.555], [3.347, 1.65, 5.876], [1.231, 2.981, 3.763], [9.375, 3.247, 3.287], [9.785, 6.393, 2.645], [5.437, 8.501, 6.36], [4.815, 6.78, 4.498], [4.55, 5.076, 8.205], [1.77, 4.211, 0.128], [3.715, 6.125, 10.474], [6.808, 5.696, 9.535], [5.532, 2.294, 3.809], [7.834, 0.474, 10.708], [6.98, 1.518, 2.037], [1.242, 1.966, 1.544], [1.735, 5.701, 8.68], [3.105, 10.717, 1.689], [6.454, 6.484, 1.239], [0.883, 6.964, 0.03], [1.956, 9.674, 5.357], [1.201, 5.152, 5.273], [8.658, 1.432, 8.486], [10.103, 5.846, 8.12], [4.408, 10.411, 8.649], [9.561, 4.037, 0.575], [5.201, 2.203, 7.679], [6.903, 8.42, 9.29], [6.455, 9.733, 2.518], [7.155, 4.462, 4.151], [3.64, 4.145, 5.181], [7.431, 2.429, 5.555], [2.405, 3.133, 7.853], [6.022, 0.093, 4.871], [4.154, 9.629, 3.689], [4.542, 7.626, 8.477], [9.861, 1.026, 1.371], [10.756, 2.947, 6.203], [9.449, 5.644, 5.148], [1.476, 5.221, 2.686], [10.458, 0.399, 9.703], [9.468, 8.609, 8.275], [1.44, 0.539, 7.556], [8.638, 0.888, 3.768], [6.622, 3.953, 1.843], [7.468, 6.518, 6.833], [7.91, 9.153, 5.157], [7.131, 7.192, 3.75], [2.907, 6.606, 6.242], [0.805, 9.4, 1.585], [7.256, 3.159, 10.317], [7.11, 10.344, 7.603], [4.771, 3.387, 10.142], [0.627, 0.283, 3.682], [4.183, 2.483, 1.812], [10.589, 3.158, 9.265], [8.065, 3.95, 7.909], [9.336, 8.931, 2.848], [1.474, 8.16, 7.914], [2.104, 9.585, 10.153], [10.631, 7.878, 5.785], [3.995, 5.088, 2.663]], "Ti": [[3.836, 10.466, 10.724], [5.675, 9.246, 8.015], [10.673, 1.675, 3.009], [7.493, 2.606, 3.529], [5.67, 2.516, 0.759]], "Zr": [[5.922, 5.621, 3.052], [2.435, 3.598, 1.943], [8.24, 10.46, 1.836], [9.014, 7.643, 4.374], [5.063, 0.49, 2.796], [7.895, 0.334, 5.732], [9.115, 2.137, 10.432], [7.773, 4.999, 0.463], [4.828, 6.461, 6.694], [10.545, 1.764, 7.765], [2.447, 7.676, 9.694]]}}, "run_times": ["melt and quench on the learned potential PET-MAD-S 1.6 (with VASP's single points, to correct its pressure), 6 runs (99 to 102 atoms): 5,346 to 10,815 s each on 4 vCPUs (AMD EPYC).", "r²SCAN+rVV10 relaxation in VASP, 6 runs (99 to 102 atoms): 474 to 2,551 s each on 16 vCPUs (AMD EPYC, Intel Xeon).", "r²SCAN response to a field in VASP, 4 runs (102 atoms): 1,940 to 5,103 s each on 16 vCPUs (AMD EPYC).", "r²SCAN+rVV10 force constants in VASP, 4 runs (102 atoms): 819 to 2,763 s each on 16 vCPUs (AMD EPYC, Intel Xeon).", "r²SCAN+rVV10 elastic constants in VASP, 6 runs (99 to 102 atoms): 1,142 to 4,197 s each on 16 vCPUs (AMD EPYC).", "HSE06 levels in VASP, 4 runs (102 atoms): 225 to 346 s each on 16 vCPUs (AMD EPYC).", "r²SCAN optical spectrum in VASP, 4 runs (102 atoms): 662 to 1,212 s each on 16 vCPUs (AMD EPYC, Intel Xeon)."]}